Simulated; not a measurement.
{"formula": "BeO", "space_group": "P6_3mc", "property": "a dopant's or impurity's charge states, levels and formation energy", "of": {"defect": "Mg on Be's site"}, "series": ["Guests on Be's site in BeO (P6_3mc)", "Mg on Be's site in different crystals"], "results": {"r²SCAN": {"method": {"name": "r²SCAN supercell at one k-point, searched from several starting structures in PBEsol, corrected for its size, and set against HSE06's band edges, with the energies of the states that are stable or nearly so from a larger supercell of 224 atoms", "program": "VASP 6.6.1 for the supercells and the alignment of the band edges, and our DFT code for the host's permittivities, gap in HSE06 and competing phases, with our own scripts for the search, the relaxations and the size correction", "known_error": "As it's run here, against 16 measured levels of s and p elements on a site (12 in Si or Ge), this method was 0.09 eV off on average, or 7% of the gap (34% at worst), where guessing mid-gap is 31% off. That passed our mark. It gave no value for 2 more. The tests of the method as it's run here weren't blind: the calculation, and our rules for which values count, were refined after results on those cases had been seen, though nothing was fitted to them. Formation energies were checked only for 8 interstitial 3d metals in Si, and were 0.43 eV (16%) from measured ones on average, and mostly too low.", "formation_energies": "They are VASP's, all raised by 0.03 eV, which is our DFT code's difference from it on single points at a charge of 0, each with its own elements. That is because VASP's PAW files here are lighter."}, "values": {"host_band_gap_in_HSE06_eV": 9.56, "stable_charges": [0, -2], "further_charges_may_be_stable": true, "transition_levels": [{"charges": "0/-2", "above_valence_band_eV": 9.21, "below_conduction_band_eV": 0.36}], "formation_energy_with_fermi_level_at_valence_band_top_eV": {"0": 1.37, "-1": 10.78, "-2": 19.78}, "formation_energy_with_fermi_level_in_mid_gap_eV": 1.37, "growth_for_these_energies": {"favours_the_defect": "most", "chemical_potentials_from_elements_at_0_K_eV": {"Mg": -4.85, "Be": -4.85}, "in_equilibrium_with": ["solid MgO from the Materials Project"]}}, "bader_charges": {"method": "Bader's partition of r²SCAN's density in our DFT code, on VASP's structures and spins, in units of e. They are usually much smaller than formal charges.", "doubt": "For this defect, or for many in silicon, our DFT code warned of the partition, or left some electrons in basins without a nucleus. So all these charges may be far off.", "by_the_cell's_charge": {"0": {"guest": 1.73, "atom_that_it_replaces": 1.76, "nearest_neighbours": [{"element": "O", "count": 4, "mean_charge": -1.74, "in_the_perfect_crystal": -1.76}]}, "−2": {"guest": 1.71, "atom_that_it_replaces": 1.76, "nearest_neighbours": [{"element": "O", "count": 4, "mean_charge": -1.76, "in_the_perfect_crystal": -1.76}]}}}, "second_code": {"method": "Our DFT code repeated the stable states in r²SCAN as single points on VASP's structures and spins, with its own PAW files and its own energies of the elements. It then searched each for a lower electronic state, with the spin free and the atoms held. The structures, the band edges, any change in a larger supercell and any hydrogen-like estimate are taken from the first calculation, so those aren't checked. For a localised carrier only the closed shell at its structure was repeated, since its energy is taken from that.", "levels_above_valence_band": {"(0/−2)": {"VASP_eV": 9.21, "dft_eV": 9.19, "difference_as_percent_of_the_gap": -0.1}}, "formation_energy_from_the_elements_in_mid_gap": {"VASP_eV": 1.34, "dft_eV": 1.37, "difference_as_percent": 2.2}, "search_by_charge": {"0": "It found no state more than 0.05 eV lower.", "−2": "It found no state more than 0.05 eV lower."}}}, "HSE06": {"method": {"name": "HSE06 supercell at one k-point, with the atoms relaxed from where r²SCAN left them after a search in PBEsol, and also from where the other hybrid did, and corrected for its size, with r²SCAN's changes of energy in a larger supercell of 224 atoms", "program": "Our DFT code, after the semilocal runs in VASP 6.6.1, with our own scripts for the search, the relaxations and the size correction", "known_error": "As it's run here, against 18 measured levels of s and p elements on a site (13 in Si or Ge), this method was 0.08 eV off on average, or 9% of the gap (36% at worst), and mostly too high, where guessing mid-gap is 32% off. That passed our mark. The tests of the method as it's run here weren't blind: the calculation, and our rules for which values count, were refined after results on those cases had been seen, though nothing was fitted to them."}, "values": {"stable_charges": null, "transition_levels": null}}, "DD-RSH-CAM": {"method": {"name": "DD-RSH-CAM supercell at one k-point, with the atoms relaxed from where r²SCAN left them after a search in PBEsol, and corrected for its size, with r²SCAN's changes of energy in a larger supercell of 224 atoms", "program": "Our DFT code, after the semilocal runs in VASP 6.6.1, with our own scripts for the search, the relaxations and the size correction", "known_error": "As it's run here, against 16 measured levels of s and p elements on a site (13 in Si or Ge), this method was 0.10 eV off on average, or 10% of the gap (42% at worst), and mostly too high, where guessing mid-gap is 31% off. That passed our mark. It gave no value for 2 more. The tests of the method as it's run here weren't blind: the calculation, and our rules for which values count, were refined after results on those cases had been seen, though nothing was fitted to them."}, "values": {"host_band_gap_eV": 11.66, "stable_charges": null, "transition_levels": [{"charges": "+1/0", "above_valence_band_eV": null, "below_conduction_band_eV": null}, {"charges": "0/-2", "above_valence_band_eV": 10.52, "below_conduction_band_eV": 1.14}]}}}, "agreement": "This defect has no settled list of stable charges in HSE06 or DD-RSH-CAM, so the functionals aren't compared on those, or on whether it has donor or acceptor levels. The one level that can be compared is (0/−2): r²SCAN and DD-RSH-CAM put it 96% and 90% of the way up their gaps, and differ by 6% of the gap. Levels that aren't settled in HSE06 and DD-RSH-CAM are left out of this comparison, and may differ more. These results aren't independent: the hybrids start from r²SCAN's structures and spins, or from each other's, and try no other charge, and r²SCAN takes HSE06's band edges.", "formation_energy_from_the_elements_in_mid_gap": {"about": "The guest comes from its element at 0 K, and any atom that it replaces returns to its own, so no compound limits their chemical potentials. The Fermi level is in the middle of HSE06's gap, and each method has its own lowest charge there. The elements have r²SCAN's structures and magnetic orders in each method, but for weak moments and moves worth under 0.05 eV, and any change that r²SCAN found in a larger supercell is added in each. Unless it's noted otherwise, the r²SCAN and rev-vdW-DF2 values are VASP's, shifted by our DFT code's difference from it on single points in r²SCAN. The HSE06 value comes from the same code and supercells as its levels, with no dispersion forces. The rev-vdW-DF2 value comes from single points in VASP on r²SCAN's structures and spins, at each charge within 0.5 eV of the lowest in r²SCAN. HSE06's and rev-vdW-DF2's formation energies haven't been checked against measurements.", "r²SCAN": {"program": "VASP, shifted towards our DFT code", "charge": 0, "energy_eV": 1.37}, "HSE06": {"no_value": "It isn't settled in this method."}, "rev-vdW-DF2": {"program": "VASP, shifted towards our DFT code", "charge": 0, "energy_eV": 1.56}, "agreement": {"on_the_sign": "they agree", "spread_eV": 0.19, "spread_as_percent_of_the_mean_size": 13}}, "explaining_quantities": {"about": "These are for the first supercell, and the charges that came out stable, except those whose energy is only an estimate. Each functional relaxes from the last one's structure, and stops once it's predicted to gain under 8 meV more (16 in r²SCAN, after its first step), so distances may be a few hundredths of an Å off its own minimum, or still the last one's. One k-point can split bonds that should be equal, by as much as 6% for a soft centre in a narrow gap, and so a splitting of that size doesn't show a real distortion. A guest's move off its site may be false too. Orbitals are Kohn–Sham ones at the supercell's one k-point, which misses the band edges, and count from that functional's own valence-band top with no correction for the cell's charge, so they aren't transition levels. The nearest atoms needn't all be bonded.", "host_band_edges_on_r²SCAN's_structure_with_the_mean_potentials_aligned": {"r²SCAN": {"valence_band_top_eV": 0.0, "conduction_band_bottom_eV": 8.57}, "HSE06": {"valence_band_top_eV": -0.89, "conduction_band_bottom_eV": 8.67}}, "host_static_permittivity_in_r²SCAN_principal_values": [6.7, 6.7, 7.5], "r²SCAN": {"moments_and_shares": "within VASP's atomic spheres", "nearest_atoms_of_the_replaced_atom_Å": {"O": [1.64, 1.64, 1.64, 1.65]}, "by_charge": {"+1": {"is_settled": false, "nearest_atoms_Å": {"O": [1.85, 1.86, 1.89, 1.92]}, "guest_off_its_site_Å": 0.11, "largest_move_of_a_host_atom_Å": 0.35, "percent_of_the_trapped_carrier_on_the_guest": 2}, "0": {"no_atom_moved_in_this_functional": true, "nearest_atoms_Å": {"O": [1.86, 1.86, 1.86, 1.88]}, "guest_off_its_site_Å": 0.05, "largest_move_of_a_host_atom_Å": 0.23, "the_cell's_moment_μB": 0, "highest_filled_orbital": {"eV": -0.13, "percent_on_the_guest": 0}, "lowest_empty_orbital": {"eV": 8.96, "percent_on_the_guest": 3}}, "-2": {"nearest_atoms_Å": {"O": [1.85, 1.85, 1.89, 1.92]}, "guest_off_its_site_Å": 0.19, "largest_move_of_a_host_atom_Å": 0.51, "the_cell's_moment_μB": 0, "highest_filled_orbital": {"eV": 5.79, "percent_on_the_guest": 2}, "lowest_empty_orbital": {"eV": 9.03, "percent_on_the_guest": 2}}}}, "HSE06": {"moments_and_shares": "Hirshfeld's and Voronoi's, in our DFT code", "nearest_atoms_of_the_replaced_atom_Å": {"O": [1.64, 1.64, 1.64, 1.65]}, "by_charge": {"0": {"is_settled": false, "no_atom_moved_in_this_functional": true, "nearest_atoms_Å": {"O": [1.86, 1.86, 1.86, 1.88]}, "guest_off_its_site_Å": 0.05, "largest_move_of_a_host_atom_Å": 0.23, "the_cell's_moment_μB": 0, "highest_filled_orbital": {"eV": -0.15, "percent_on_the_guest": 0}, "lowest_empty_orbital": {"eV": 9.96, "percent_on_the_guest": 4}}, "-2": {"is_settled": false, "nearest_atoms_Å": {"O": [1.86, 1.87, 1.9, 1.92]}, "guest_off_its_site_Å": 0.17, "largest_move_of_a_host_atom_Å": 0.51, "the_cell's_moment_μB": 0, "highest_filled_orbital": {"eV": 6.12, "percent_on_the_guest": 4}, "lowest_empty_orbital": {"eV": 10.02, "percent_on_the_guest": 3}}}}, "DD-RSH-CAM": {"moments_and_shares": "Hirshfeld's and Voronoi's, in our DFT code", "nearest_atoms_of_the_replaced_atom_Å": {"O": [1.64, 1.64, 1.64, 1.65]}, "by_charge": {"+2": {"is_settled": false, "nearest_atoms_Å": {"O": [1.81, 1.81, 1.85, 1.9, 2.03]}, "guest_off_its_site_Å": 0.61, "largest_move_of_a_host_atom_Å": 0.81, "the_cell's_moment_μB": 0, "highest_filled_orbital": {"eV": -0.29, "percent_on_the_guest": 0}, "lowest_empty_orbital": {"eV": 8.55, "percent_on_the_guest": 1}}, "+1": {"is_settled": false, "nearest_atoms_Å": {"O": [1.86, 1.86, 1.88, 1.88]}, "guest_off_its_site_Å": 0.07, "largest_move_of_a_host_atom_Å": 0.35, "the_cell's_moment_μB": 1, "moment_on_the_guest_μB": 0.0, "highest_filled_orbital": {"eV": -0.27, "percent_on_the_guest": 0}, "lowest_empty_orbital": {"eV": 4.63, "percent_on_the_guest": 1}}, "0": {"is_settled": false, "nearest_atoms_Å": {"O": [1.85, 1.85, 1.85, 1.88]}, "guest_off_its_site_Å": 0.05, "largest_move_of_a_host_atom_Å": 0.22, "the_cell's_moment_μB": 0, "highest_filled_orbital": {"eV": -0.19, "percent_on_the_guest": 0}, "lowest_empty_orbital": {"eV": 12.12, "percent_on_the_guest": 3}}, "-2": {"is_settled": false, "nearest_atoms_Å": {"O": [1.86, 1.86, 1.9, 1.91]}, "guest_off_its_site_Å": 0.16, "largest_move_of_a_host_atom_Å": 0.52, "the_cell's_moment_μB": 0, "highest_filled_orbital": {"eV": 6.67, "percent_on_the_guest": 4}, "lowest_empty_orbital": {"eV": 12.16, "percent_on_the_guest": 3}}}}}, "structure": {"host": {"relaxed_in": "r²SCAN", "relaxed_by": "our DFT code", "cell": {"a": 2.691, "c": 4.371}, "sites": [["Be", "2b", "1/3", "2/3", 0], ["O", "2b", "1/3", "2/3", 0.3777]], "starting_structure": "a measured one from the Crystallography Open Database"}, "defect_in_r²SCAN": {"supercell_vectors_Å": [[6.727, 6.991, 0.0], [-2.691, 9.321, 0.0], [4.036, 2.33, 8.741]], "the_16_nearest_atoms_from_the_guest_by_charge_Å": {"+1, not settled": [["O", 1.53, -0.92, -0.5], ["O", -1.54, -0.91, -0.49], ["O", -0.01, -0.03, 1.88], ["O", 0.04, 1.85, -0.51], ["O", -0.01, -0.02, -2.52], ["Be", 1.4, -0.85, -2.11], ["Be", -1.42, -0.85, -2.11], ["Be", 0.0, 1.6, -2.19], ["Be", 1.46, 2.28, 0.18], ["Be", -2.75, -0.05, 0.1], ["Be", 2.76, -0.08, 0.1], ["Be", 1.37, -2.4, 0.09], ["Be", -1.38, -2.4, 0.1], ["Be", -1.4, 2.4, 0.12], ["Be", -0.01, 1.52, 2.34], ["Be", 1.35, -0.82, 2.32]], "0": [["O", 0.0, 1.78, -0.55], ["O", -1.54, -0.89, -0.55], ["O", 1.54, -0.89, -0.55], ["O", 0.0, 0.0, 1.88], ["O", 0.0, 0.0, -2.6], ["Be", -1.4, -0.81, -2.16], ["Be", 0.0, 1.62, -2.16], ["Be", 1.4, -0.81, -2.16], ["Be", 1.36, 2.38, 0.04], ["Be", 1.38, -2.37, 0.04], ["Be", -2.75, -0.01, 0.04], ["Be", 2.75, -0.02, 0.05], ["Be", -1.36, 2.4, 0.04], ["Be", -1.4, -2.37, 0.04], ["Be", 1.35, -0.78, 2.28], ["Be", -1.36, -0.78, 2.28]], "-2": [["O", -1.65, -0.75, -0.36], ["O", 1.66, -0.75, -0.35], ["O", 0.01, 1.83, -0.47], ["O", 0.0, 0.12, 1.91], ["Be", -1.03, -0.84, -1.92], ["Be", 1.04, -0.84, -1.92], ["Be", 1.39, -2.24, 0.15], ["Be", -1.41, -2.23, 0.14], ["O", 0.01, 0.32, -2.69], ["Be", 0.0, 1.77, -2.1], ["Be", -1.36, -0.65, 2.35], ["Be", 1.35, -0.65, 2.35], ["Be", -2.8, 0.13, 0.14], ["Be", 2.8, 0.12, 0.15], ["Be", -1.33, 2.49, 0.12], ["Be", 1.35, 2.48, 0.12]]}}}, "notes": {"on all the methods": ["Charges from +2 to −2 were calculated, in a supercell of 104 atoms whose images lie 9.7 Å apart. There, at one mean-value k-point, away from Γ, VASP relaxed 53 defect structures with PBEsol, and then, with r²SCAN, the best at each charge that the defect held. A relaxation stops, often at its first step in the second functional, once it is predicted to gain under 4 meV more in the first or 8 meV in the second (16 after its first step), and that gain is counted. One that runs out of steps may have up to 50 meV left. The size correction (after Kumagai and Oba) uses a static permittivity of 6.7 to 7.5 by axis. Of the structures in PBEsol, 28 began from random distortions, at charges of 0, −1 and −2, and five of these came to no usable end. Where PBEsol left other forms near the best there, the lowest few were relaxed in r²SCAN too. Last, one in PBEsol began from the best structure of a nearby charge. That stage, with its finds carried to nearby charges, lowered the first supercell's own state by 0.66 eV at −2. Since the first supercell's size can decide between close structures, two more of them, at a charge of −2, were relaxed in r²SCAN in a larger one too. For the charge −2 such a structure lies 0.24 eV (2% of HSE06's gap) below the earlier choice there, and 0.12 eV above it in the first supercell. It takes that one's place in both cells. A structure that was replaced didn't go on to the hybrids, in which it could be the lower.", "An electron that might trap itself beside it wasn't sought.", "Every value leaves out spin–orbit coupling, which in r²SCAN hardly changes the host's gap.", "The host was relaxed with its symmetry kept. On a coarser k-mesh that both codes took, VASP's gap with the supercell's PAW files differs from our DFT code's in HSE06 by +0.000 eV (+0.0%), and in DD-RSH-CAM by −0.006 eV (−0.1%).", "DD-RSH-CAM's share of exact exchange comes from the electronic permittivity in r²SCAN, and wasn't made self-consistent. Fitted to the screening in the random-phase approximation on r²SCAN's bands, its inverse range is 1.55 Å⁻¹.", "The search can still miss a lower structure. In 91 settled defects of a random sample, twelve further random starting structures at each charge that they held lowered the least energy at some Fermi level by over 0.1 eV in 11, in r²SCAN's first supercell. The median of those falls was 0.4 eV (17% of the gap), and the largest 1.9 eV. Counting unstable charges too, 27 of 424 states fell by over 0.1 eV. This record's values include no such further random structures.", "To scale any error here, 0.1 eV is 1% of this crystal's gap in HSE06. The tests and other runs of ours that the methods' notes cite mostly used earlier builds of the programs."], "on r²SCAN": ["Aligned by the mean electrostatic potential, HSE06's valence-band top lies 0.89 eV below r²SCAN's, and its conduction-band bottom 0.10 eV above r²SCAN's, whose gap is 8.57 eV with the supercell's settings. Unless it is said below, a deep level stays put while those edges move, so its depth changes by that edge's shift.", "With r²SCAN, VASP also relaxed the states that are stable or nearly so in a larger supercell, of 224 atoms whose images lie 12.5 Å apart, and corrected them likewise. That changed their energies by +0.01 eV at +1 with the hole trapped, −0.04 eV at 0, −0.11 eV at −1 and −0.09 eV at −2. The results include those changes, while the structures and the relaxation that follows a capture are the first cell's. Any other charge takes the change of the nearest one that was repeated without a trapped carrier, or of that one's earlier structure where the larger cell chose another. Counting from the valence-band top, and with the structures that the larger cell chose, the first cell alone gave (+1/0) at 0.64 eV; (0/−2) at 9.23 eV. Not all of that is settled.", "The level (0/−2) takes more than one electron at once (negative U), and there the charge −1 lies 0.21 eV higher.", "At a charge of 0, it has 4 O at 1.86 Å, where Be had 4 O at 1.64 Å. At a charge of −2, it has 4 O at 1.85 to 1.92 Å, where Be had 4 O at 1.64 Å. At a charge of +1 the defect has the localised hole. It is shared by two O, which close from 2.54 to 2.29 Å and hold 44% and 34% of its orbital.", "The following capture's numbers are only for information, and aren't settled, since the energy of one of its two charges isn't. At a charge of +1 the defect can capture an electron from the conduction-band bottom, which frees 8.97 eV. The atoms then move, by 1.2 amu^½ Å in mass-weighted distance, and give 1.57 eV to phonons, so the emission peaks at 7.40 eV. Of that relaxation, 0.44 eV is the correction for the cell's size, mostly for the ions' polarisation beyond it. The motion and its forces are only those within the cell. By the forces that set off that motion, the phonons' mean energy is 99 meV, and so the Huang–Rhys factor is 16. That makes the band 0.93 eV wide at half its height in the cold, and 0.95 eV at 300 K. The two states' parabolas cross 8.7 eV up, which is the classical barrier to capture without light. Any error in HSE06's gap passes into these energies.", "The search stops at a charge of −2, though the defect may have room for more electrons. So a level may be missing, and the formation energy too high where the Fermi level is high.", "A hole traps itself beside it by 0.59 eV, and in the perfect crystal by 0.62 eV, so the defect hardly binds it, and the energy and levels at a charge of +1 aren't counted.", "These numbers aren't settled, and are only for information. With the Fermi level at the valence-band top, the formation energy came out at 2.75 eV at a charge of +2 and 0.77 eV at +1. A localised carrier's energy is from an orbital of the distorted cell without it, and moves with its band edge from r²SCAN to HSE06. Counted from the valence-band top, the runs put the level (+1/0) at 0.59 eV.", "O₂ is taken as no richer than at 1000 K and 1 bar, and all else is at 0 K.", "The supercell's shape and volume were held, and the strain around this Mg reaches its images, so the formation energies may be too high or too low.", "By this method, the last two electrons at a charge of −2 leave the spin as it was, and this Mg's bonds about as long. So they may be a pair that the perfect crystal would trap too, which wasn't calculated, and that charge may not be the defect's own. HSE06 often makes so wide a gap too narrow, by a few tenths of an eV or, in the widest, by over 2 eV, so levels may lie further from one edge or both than is given, and one just inside the true gap may be missed. The edges' error also passes into the formation energies of charged states, and of those with a shallow or localised carrier.", "The chemical potentials rest on energies at 0 K in r²SCAN, by our DFT code, of the elements, the host and any competing phases, each relaxed within its symmetry and searched for lower magnetic states in small cells. Those phases were picked from lists of known and predicted crystals by earlier calculations and learned potentials' estimates, so one may have been missed. Unmeasured cells that seem to be only the host with a little of the guest weren't counted.", "The formation energy depends only on the difference between the two chemical potentials, and other pairs may give the same.", "Between the charges 0 and −2 this Mg's Bader charge changes by only 0.02 e, so the carriers that make that difference probably lie mostly on the host's atoms.", "This Mg has its usual valence at a charge of 0, so at −2 the last electrons may be trapped on the host's atoms beside it.", "Only the nearest neighbours are listed, so longer bonds may be left out."], "on HSE06": ["Our DFT code then relaxed the perfect cell and six of the defect's structures in HSE06, on the same lattice. The perfect cell's atoms hardly moved. The valence-band top and the gap of 9.56 eV are HSE06's by our DFT code for the crystal's own cell, whose atoms were relaxed likewise, but on a k-mesh and with its symmetry kept. That hardly changed the gap.", "At each structure's end our DFT code searched for a lower electronic state, with the net spin free. The atoms were held in that search, so it can miss a state that is lower only once they have moved. For the states that count it found none more than 0.03 eV lower.", "At a charge of +1 the defect was also relaxed from the structure and spin that it has in DD-RSH-CAM, which gave no clearly lower state that it holds tightly.", "With r²SCAN, VASP also relaxed the states that are stable or nearly so in a larger supercell, of 224 atoms whose images lie 12.5 Å apart, and corrected them likewise. That changed their energies by +0.01 eV at +1, −0.04 eV at 0, −0.11 eV at −1 and −0.09 eV at −2. HSE06 wasn't run in that cell, and its energies at those charges are given the same changes. Any other charge takes the change of the nearest one that was repeated without a trapped carrier, or of that one's earlier structure where the larger cell chose another. Where its own hole is spread and not trapped, that state takes the change of the one without it.", "Its levels in HSE06 aren't settled, since the study in r²SCAN, with self-interaction taken out, traps a hole on it, and the hybrid binds it less than that study does, and by under 0.6 eV if at all, starting from a structure from that study.", "Counting from the valence-band top, the study from r²SCAN's energies, in the same gap, has (+1/0) at 0.59 eV; (0/−2) at 9.21 eV. That study's energy at a charge of +1 isn't plain r²SCAN's, whose self-interaction tends to spread a carrier. The trapped hole's energy is taken from its orbital, as calculated in the same structure without that carrier. Not all of that study's levels are settled.", "These further numbers aren't settled. By HSE06's own states, at +2, +1, 0, −1 and −2, (+1/0) lies 0.32 eV inside the valence band, and (0/−2) lies 0.54 eV below the conduction-band bottom."], "on DD-RSH-CAM": ["Our DFT code then relaxed the perfect cell and five of the defect's structures in DD-RSH-CAM, on the same lattice. The perfect cell's atoms hardly moved. The valence-band top and the gap of 11.66 eV are DD-RSH-CAM's by our DFT code for the crystal's own cell, whose atoms were relaxed likewise, but on a k-mesh and with its symmetry kept. That narrowed the gap by 0.01 eV. DD-RSH-CAM's share of exact exchange falls from 100% at short range to 34% at long range, which is the inverse of the crystal's electronic permittivity, and is half way between at 0.3 Å.", "The study in r²SCAN has these doubts. A hole traps itself beside it by 0.59 eV, and in the perfect crystal by 0.62 eV, so the defect hardly binds it, and the energy and levels at a charge of +1 aren't counted. The hybrid started only from its structures, so a level beside a charge of +1 isn't settled here either.", "At a charge of +2, some of the holes are in a bond between the host's own O atoms. In DD-RSH-CAM the lowest such bond that we found in the perfect crystal, calculated likewise, has its own level (+2/0) 1.08 eV above the valence-band top. The defect's state in DD-RSH-CAM lies 0.45 eV higher than it would with such holes in such bonds far away (by that bond's energy in the first supercell), so they are taken as the host's, and that method counts no charge from +2 up. Whether a charge more positive than +1 is stable isn't known.", "At each structure's end our DFT code searched for a lower electronic state, with the net spin free. The atoms were held in that search, so it can miss a state that is lower only once they have moved. For the states that count it found none more than 0.03 eV lower.", "With r²SCAN, VASP also relaxed the states that are stable or nearly so in a larger supercell, of 224 atoms whose images lie 12.5 Å apart, and corrected them likewise. That changed their energies by +0.01 eV at +1, −0.04 eV at 0, −0.11 eV at −1 and −0.09 eV at −2. DD-RSH-CAM wasn't run in that cell, and its energies at those charges are given the same changes. Any other charge takes the change of the nearest one that was repeated without a trapped carrier, or of that one's earlier structure where the larger cell chose another. Where its own hole is spread and not trapped, that state takes the change of the one without it.", "As the Fermi level rises through the gap, the defect's charge seems to go from +2 to +1, then 0, then −2. (+2/+1) isn't settled, and came out 0.43 eV above the valence-band top and 11.24 eV below the conduction-band bottom. (+1/0) isn't settled, and came out 1.11 eV above the valence-band top and 10.55 eV below the conduction-band bottom. (0/−2) lies 10.52 eV above the valence-band top and 1.14 eV below the conduction-band bottom. It takes more than one electron at once (negative U), and there the charge −1 lies 0.34 eV higher.", "Counting from the valence-band top, the study from r²SCAN's energies, in HSE06's gap of 9.6 eV, has (+1/0) at 0.59 eV; (0/−2) at 9.21 eV. That puts (+1/0) 8.97 eV and (0/−2) 0.36 eV below HSE06's conduction-band bottom. That study's energy at a charge of +1 isn't plain r²SCAN's, whose self-interaction tends to spread a carrier. The trapped hole's energy is taken from its orbital, as calculated in the same structure without that carrier. Not all of that study's levels are settled.", "At a charge of 0, it has 4 O at 1.86 Å, where Be had 4 O at 1.64 Å. At a charge of +1, with one unpaired electron and 75% of the atoms' spin on one O, it has 4 O at 1.86 to 1.88 Å, where Be had 4 O at 1.64 Å. At a charge of +2, it has 5 O at 1.81 to 2.03 Å, where Be had 4 O at 1.64 Å, and lies 0.6 Å off the site, and one O atom has moved 0.8 Å off its site, and two O have formed a bond of 1.49 Å. At a charge of −2, it has 4 O at 1.86 to 1.91 Å, where Be had 4 O at 1.64 Å.", "The defect's own relaxation in DD-RSH-CAM gained 0.14 eV at +2, 0.21 eV at +1, 0.01 eV at 0, 0.02 eV at −1 and 0.04 eV at −2. With self-interaction taken out, the study in r²SCAN traps a hole 0.59 eV from the valence-band top, at a charge of +1. Methods can differ by half an eV or more on such a carrier, even on one structure.", "The following capture's numbers are only for information, and aren't settled, since one of its two states isn't counted as stable. At a charge of −2 the defect can capture a hole from the valence-band top, which frees 10.18 eV. The atoms then move, by 3.5 amu^½ Å in mass-weighted distance, and give 2.44 eV to phonons, so the emission peaks at 7.74 eV. Of that relaxation, 0.29 eV is the correction for the cell's size, mostly for the ions' polarisation beyond it. The motion and its forces are only those within the cell. By the forces that set off that motion, the phonons' mean energy is 103 meV, and so the Huang–Rhys factor is 24. That makes the band 1.18 eV wide at half its height in the cold, and 1.20 eV at 300 K. The two states' parabolas cross 6.1 eV up, which is the classical barrier to capture without light. Any error in DD-RSH-CAM's gap passes into these energies. This capture is at the level (−1/−2), 10.18 eV above the valence-band top and 1.48 eV below the conduction-band bottom. That isn't among the levels above, since the state at a charge of −1 misses being stable by 0.34 eV where it comes nearest. In that state, with one unpaired electron and 69% of the atoms' spin on one Mg, two Be and three O, it has 4 O at 1.90 Å, where Be had 4 O at 1.64 Å.", "The search stops at a charge of −2, though the defect may have room for more electrons. So a level may be missing where the Fermi level is high.", "In the study in r²SCAN, the last two electrons at a charge of −2 leave the spin as it was, and this Mg's bonds about as long. So they may be a pair that the perfect crystal would trap too, which wasn't calculated, and that charge may not be the defect's own. In our tests on oxides of Zn, Cd or main-group metals, DD-RSH-CAM's gap was usually wider than the measured one, in nine of them by 0.7 eV on average. So this gap may be too wide, and levels may lie nearer one edge or both than is given.", "The search can miss holes that are trapped on separate anions, and the hybrid was given a further start for them only where its notes say so, on one choice of atoms. So a state with several holes may lie lower than any here, by some tenths of an eV or more, which would move or add levels on the valence band's side.", "This Mg has its usual valence at a charge of 0, so at −2 the last electrons may be trapped on the host's atoms beside it.", "This Mg has no valence electron left to give once the defect's charge is 0, so at +2 the further holes are on the host's atoms.", "Only the nearest neighbours are listed, so longer bonds may be left out."]}, "run_times": ["HSE06 single point, with a search for lower states, in our DFT code (104 atoms): 123 s on 8 vCPUs (AMD EPYC).", "HSE06 relaxation, with a search for lower states, in our DFT code, 7 runs (104 atoms): 61 to 1,507 s each on 8 vCPUs (AMD EPYC, Intel Xeon).", "HSE06 band edges of the host in our DFT code, 2 runs (4 atoms): 5 to 6 s each on 16 vCPUs (AMD EPYC).", "HSE06 relaxation of the host's own cell in our DFT code (4 atoms): 7 s on 8 vCPUs (AMD EPYC).", "DD-RSH-CAM single point, with a search for lower states, in our DFT code, 2 runs (104 atoms): 230 to 351 s each on 8 vCPUs (AMD EPYC, Intel Xeon).", "DD-RSH-CAM relaxation, with a search for lower states, in our DFT code, 6 runs (104 atoms): 119 to 2,705 s each on 8 vCPUs (AMD EPYC, Intel Xeon).", "DD-RSH-CAM band edges of the host in our DFT code (4 atoms): 6 s on 16 vCPUs (AMD EPYC).", "DD-RSH-CAM relaxation of the host's own cell in our DFT code (4 atoms): 14 s on 8 vCPUs (AMD EPYC).", "DD-RSH-CAM band edges of the host in our DFT code (4 atoms): 28 s on 8 vCPUs (Intel Xeon).", "r²SCAN single point, with a search for lower states, in our DFT code, 4 runs (104 atoms): 68 to 94 s each on 8 vCPUs (Intel Xeon).", "r²SCAN single point of a reference in our DFT code, 2 runs (2 atoms): 3 to 4 s each on 8 vCPUs (AMD EPYC)."]}